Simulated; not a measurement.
{"formula": "LiSc2RuO6", "space_group": "P2_1/c", "property": "effective masses", "method": {"name": "r²SCAN without spin–orbit coupling or phonons, as the bare bands' conductivity masses, averaged over each edge's carriers at 300 K", "program": "The DFT code and BoltzTraP2 26.3.1"}, "notes": ["A carrier's mass is the harmonic mean over directions.", "The distance to the next band is the least at one k-point, among the states within 0.1 eV of the edge.", "The moments are held in their order, which a real crystal may have lost at 300 K. Another order, even of nearly the same energy, can halve or double a heavy mass.", "Coordinates of k are in the reciprocal axes of the conventional cell.", "The remaining notes are on the crystal's structure and ground state.", "r²SCAN can choose the wrong magnetic order, or give one to a crystal that really has none."], "caution": "Some of these results are doubtful; see the notes after them.", "structure": {"cell": {"a": 5.019, "b": 5.318, "c": 9.054, "beta": 121.12}, "sites": [["Li", "2a", 0, 0, 0], ["Sc", "4e", 0.2016, 0.0719, 0.7388], ["Ru", "2d", 0.5, 0, 0.5], ["O", "4e", 0.1306, 0.1917, 0.4366], ["O", "4e", 0.2256, 0.7065, 0.407], ["O", "4e", 0.4285, 0.079, 0.2717]], "relaxed_in": "r²SCAN", "starting_structure": "a calculated one from the Open Quantum Materials Database"}, "values": {"electron_mass_mₑ": 4.7, "electron_masses_by_direction_mₑ": {"along b": 2.3, "at 2° from a": 5.8, "at 2° from the normal to the ab plane": 38}, "electron_density_of_states_mass_mₑ": 7.6, "effective_density_of_conduction_states_at_300_K_per_cm3": 5.3e+20, "conduction_bottom_at": "zone-boundary point k = (0.5, 0, 0)", "distance_to_the_next_conduction_band_of_its_spin_eV": 0.05, "hole_mass_mₑ": 3.5, "hole_masses_by_direction_mₑ": {"at 7° from the normal to the ab plane": 2.6, "along b": 2.9, "at 7° from a": 7.6}, "hole_density_of_states_mass_mₑ": 4.2, "effective_density_of_valence_states_at_300_K_per_cm3": 2.2e+20, "valence_top_at": "zone-boundary point k = (0.5, 0, −0.5)", "distance_to_the_next_valence_band_of_its_spin_eV": 0.04}, "ground_state": {"method": "r²SCAN", "program": "dft", "energy_above_hull_meV_per_atom": 37, "magnetic_order": "antiferromagnetic"}, "notes_on_the_results": {"notes": ["The gap of these bands, 1.37 eV, is well under HSE06's, 2.61, so their edges may be other states than the real ones, or have other shapes.", "The remaining notes are on the crystal's structure and ground state.", "Without a U, the gap in r²SCAN of a compound with moments on an open d shell can be several times too narrow.", "The ground state leaves out spin–orbit coupling, which is strong on Ru, and can change or remove the moments, and with them the order and any gap."], "on_the_method": {"known_error": "We have no test on magnets or on bands as narrow as its electrons' and holes', whose masses depend strongly on the functional, and whose real carriers often hop as small polarons."}}, "run_times": {"this_property": ["r²SCAN single point with band energies, 5 runs (20 atoms, 200 k-points, spin-polarised): from 36 s (bands at 122 k-points) to 2.8 min (bands at 320 k-points) on 16 vCPUs (Intel Xeon), summing to 6.5 min.", "BoltzTraP2, band interpolation and Boltzmann transport (20 atoms, 12 bands, 660 irreducible k-points): 15 s on 4 vCPUs (AMD EPYC).", "Together these used 1.8 vCPU-hours."]}}